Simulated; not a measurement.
{"formula": "LaZn3As3", "space_group": "Pnma", "property": "electronic permittivity and Born charges", "method": {"name": "HSE06 perturbation theory, with the ions held, on the structure from r²SCAN", "program": "dft", "known_error": "In our tests of HSE06 on 19 crystals without moments, the electronic permittivity was typically 2% from the measured one, and at worst 35% too low."}, "notes": ["The structure's stability wasn't tested in HSE06."], "caution": "Some of these results are doubtful; see the notes after them.", "values": {"electronic_permittivity": null, "refractive_index": null, "principal_refractive_indices": null, "birefringence": null, "reflectance_below_the_gap": null, "electronic_polarisability_Å3_per_formula_unit": null, "electronic_permittivity_tensor": null, "born_charges_e": null}, "structure": {"cell": {"a": 12.613, "b": 4.1, "c": 11.563}, "sites": [["La", "4c", 0.1622, 0.25, 0.0602], ["Zn", "4c", 0.0511, 0.25, 0.7655], ["Zn", "4c", 0.2211, 0.25, 0.3485], ["Zn", "4c", 0.4339, 0.25, 0.9643], ["As", "4c", 0.138, 0.25, 0.5664], ["As", "4c", 0.3543, 0.25, 0.7634], ["As", "4c", 0.4139, 0.25, 0.382]], "relaxed_in": "r²SCAN", "starting_structure": "a measured one from the Crystallography Open Database"}, "ground_state": {"method": "r²SCAN", "program": "dft", "energy_above_hull_meV_per_atom": 0, "magnetic_order": "none"}, "notes_on_the_results": {"notes": ["The numbers that follow are only as calculated, and are too unsure to count as results. The response to a field didn't converge with the k-points of our usual mesh, and no finer one was run.", "Electronic permittivity ε∞, with the ions held: 13.05 along a, 12.15 along b and 12.45 along c, with a mean of 12.55. Well below the gap and above the vibrations, the mean gives a refractive index of 3.543, and the birefringence is 0.127.", "Born charges in e, as means over directions, with their range over an element's sites: La +4.70, Zn +1.84 to +2.17, As −3.72 to −3.33.", "Where the gap without exact exchange is narrow or closed, as it is here, HSE06's electronic permittivity can be far off.", "The remaining notes are on the crystal's structure and ground state.", "In r²SCAN, a gap as narrow as this crystal's is often half the real one, or less."]}, "run_times": {"this_property": ["HSE06 single point (28 atoms, 12 k-points): 34 s on 16 vCPUs (AMD EPYC 9R45).", "HSE06 DFPT permittivity and Born charges with their ground state (28 atoms, 12 k-points): 45 min on 32 vCPUs (AMD EPYC).", "Together these used 24 vCPU-hours."]}}